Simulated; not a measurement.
{"material": "amorphous GeO₂", "defect": "Co in place of Ge", "method": "These results are calculated by density functional theory, in the hybrid HSE06 unless a key names another functional. The film is modelled by 6 periodic cells, with no surface, which were chosen from 11 for a low energy and a wide gap. First the learned potential PET-MAD-S 1.6 quenched them from the melt at about 60 K/ps, with springs to keep hot anions from pairing. r²SCAN then aged each by keeping whichever of over 100 local disturbances lowered it, and r²SCAN+rVV10 relaxed it to zero stress. Plain r²SCAN then relaxed its atoms once more. Each site is a random Ge atom of a cell. The film only relaxes about the defect, and isn't melted or annealed with it, so an impurity that was there during growth may be bonded otherwise. Our plane-wave PAW DFT code relaxed each charge at fixed volume and spin, first in r²SCAN (500 eV) from distorted starts and from the neighbouring charges' structures, and then in HSE06 (450 eV) from the best of those, at the k-point (¼, ¼, ¼), with Γ too for the band edges. Spin–orbit coupling and zero-point motion are left out. Charged cells have Kumagai and Oba's correction, and vertical levels that of Gake et al., both in our own code, with the film's dielectric constants from perturbation theory in r²SCAN, at Γ in one to three of its cells.", "known_error": "In our tests, mostly on vacancies, H and main-group guests in oxides and nitrides, a site's thermodynamic level in HSE06 moved by 0.05 eV in VASP at the same structures (root mean square), by 0.2 in a cell four times as large, and by 0.2 with 60% more starts, which moved a mean of six sites by 0.1. Most hardly moved, and a few by 1 eV or more. Those starts moved HSE06's vertical levels by 0.4 eV, and formation energies in both HSE06 and r²SCAN by 0.2, apart from two sites in Si₃N₄. Where we compared them, HSE06's gaps of such cells lay from about 1.5 eV under measured ones (SiO₂ and AlN) to about 1 over (Nb₂O₅), so whether a level near an edge is in a real film's gap isn't settled.", "check_against_measurements": "In HSE06, eleven vertical levels in amorphous oxides were 0.9 eV from measured absorption, photoemission and detrapping energies (root mean square), which misses our bar of 0.6, though an absorption also has the attraction that these leave out. The error in a change was 1.2 eV, against 2.1 for predicting none. HSE06's thermodynamic levels in two silicate glasses failed against redox potentials in melts: under 80% of pairs were in order, and changes were worse than predicting none. A melt compensates each charge and these cells don't, and the errors follow the defect's charge, by about 1 eV for each unit.", "definitions": "A level is the Fermi level at which two relaxed charges are equal in energy, whatever barrier lies between them. A vertical level keeps the atoms of its first charge, and has no attraction between electron and hole. Each method's edges are its own highest filled and lowest empty levels of the same cell with nothing added. They can be tail states, and they and the film's own traps can lie on the miscoordinated atoms that a fast quench leaves. U is the level at which a charge gains an electron less that at which it loses one. It is given only at sites where every carrier is on or beside the defect, and the spin on the Co changes in both steps with no bond between anions made or broken, so its mean needn't be the difference of the mean levels. A carrier counts as spread if under about half of it lies in a sphere of 15 atoms' volume. So small a cell can't hold a shallow, hydrogen-like state. A state with no unpaired electron is spin-restricted. Each method has its own state of each charge, which is the lowest that it found, except that one with a spread carrier has to be 0.7 eV lower to count, and one with a carrier trapped elsewhere 0.5 eV. Charges that weren't tried can be lower, as the film itself can trap further carriers. A bond is any contact within 0.45 Å of the covalent radii's sum that no third atom bridges at over 80°. Formation energies have the Fermi level at the method's own valence edge, and exchange atoms with fcc Co and Ge. They leave out what the glass itself gained, where undoing the defect shows a gain. If the Co held all the change, its formal valence would be the charge plus 4. An atom's spin or share is that in its Voronoi cell.", "charges_tried": ["+1", "0", "−1", "−2"], "charges_left_out_as_too_large_for_the_cell": ["−3"], "site": "6 of 6", "place_angstrom": [1.4, 2.48, 8.1], "bonds_of_the_Ge_that_was_there_in_r2scan": "O at 1.72, O at 1.74, O at 1.74, O at 1.75 Å", "the_host_cells_atoms_by_number_of_bonds_in_r2scan": {"Ge": {"4": 36}, "O": {"2": 72}}, "structure_before_relaxing_made_from_the_r2scan_host": {"lattice_angstrom": [[12.216, -0.336, -0.375], [-0.352, 12.298, 0.174], [-0.378, 0.186, 11.481]], "positions_angstrom": {"Ge1": [4.86, 0.44, 0.19], "Ge2": [6.83, 8.52, 10.1], "Ge3": [-0.54, 3.35, 10.43], "Ge4": [0.73, 9.36, 10.86], "Ge5": [4.32, 2.21, 8.97], "Ge6": [9.07, 8.0, 1.31], "Ge7": [1.39, 0.42, 5.83], "Ge8": [5.92, 10.61, 8.27], "Ge9": [1.84, 3.31, 5.37], "Ge10": [2.24, 6.26, 4.77], "Ge11": [11.34, 9.26, 7.46], "Ge12": [0.03, 0.58, 3.05], "Ge13": [2.13, 7.08, 8.0], "Ge14": [7.05, 9.04, 5.98], "Ge15": [1.27, 8.75, 3.51], "Ge16": [6.58, 1.39, 7.22], "Ge17": [6.08, 2.75, 1.65], "Ge18": [10.29, 5.98, 3.48], "Ge19": [3.29, 4.46, 1.14], "Ge20": [4.14, 5.23, 9.86], "Ge21": [1.81, 9.72, 6.42], "Ge22": [4.03, 10.02, 10.54], "Ge23": [-0.35, 6.58, 10.3], "Ge24": [3.63, 7.49, 2.4], "Ge25": [1.88, 1.79, 1.03], "Ge26": [6.91, 4.95, 11.27], "Ge27": [7.38, 5.02, 2.96], "Ge28": [11.21, 3.07, 3.67], "Ge29": [9.01, 1.97, 5.55], "Ge30": [6.43, 7.96, 3.19], "Ge31": [9.42, 6.96, 6.29], "Ge32": [11.46, 10.01, 1.29], "Ge33": [9.22, 1.82, 8.48], "Ge34": [9.28, 11.52, 6.87], "Ge35": [8.71, 6.24, 9.04], "O36": [11.63, 1.87, 2.5], "O37": [2.03, 3.4, 1.7], "O38": [2.29, 3.55, 7.04], "O39": [2.88, 4.55, 10.86], "O40": [0.54, 10.41, 0.48], "O41": [0.18, 3.42, 8.85], "O42": [-0.02, 9.72, 9.33], "O43": [9.75, 2.62, 7.01], "O44": [10.88, 11.55, 1.84], "O45": [1.59, 0.6, 2.27], "O46": [3.52, 6.52, 8.88], "O47": [2.37, 8.69, 2.14], "O48": [0.56, 1.89, -0.12], "O49": [5.15, 1.23, 10.16], "O50": [9.58, 0.33, 5.34], "O51": [1.99, 6.26, 6.47], "O52": [7.41, 7.42, 8.84], "O53": [8.11, 7.6, -0.08], "O54": [2.33, 1.67, 4.97], "O55": [-0.35, 4.98, 11.04], "O56": [7.47, 2.04, 8.59], "O57": [10.27, 6.95, 2.03], "O58": [6.99, 3.31, 3.04], "O59": [6.51, 3.29, 11.62], "O60": [4.78, 3.91, 1.82], "O61": [9.41, 0.08, 8.22], "O62": [2.63, 1.84, 9.15], "O63": [5.15, 8.23, 2.01], "O64": [6.4, 11.95, 7.29], "O65": [4.89, 1.72, 7.39], "O66": [8.73, 5.37, 3.98], "O67": [9.08, 5.65, 7.42], "O68": [2.01, 11.43, 6.69], "O69": [8.31, 10.18, 6.35], "O70": [6.22, 6.23, 3.46], "O71": [10.04, 9.28, 0.63], "O72": [10.02, 8.15, 7.45], "O73": [4.78, 3.89, 8.95], "O74": [5.81, 9.23, 7.19], "O75": [5.75, 1.04, 1.59], "O76": [2.24, 9.49, 4.76], "O77": [9.56, 2.81, 4.15], "O78": [-0.15, 12.2, 4.83], "O79": [3.34, 1.26, 0.28], "O80": [10.88, 10.87, 7.05], "O81": [10.2, 6.75, 9.81], "O82": [3.65, 7.04, 4.11], "O83": [11.3, 4.65, 2.97], "O84": [0.3, 7.75, 11.42], "O85": [0.6, 6.76, 8.8], "O86": [2.43, 4.57, 4.33], "O87": [7.99, 8.47, 2.6], "O88": [8.1, 4.91, 10.01], "O89": [4.17, 11.19, 11.86], "O90": [10.01, 2.49, 9.87], "O91": [5.13, 8.65, 10.6], "O92": [2.62, 8.74, 7.64], "O93": [0.89, 7.09, 3.99], "O94": [7.26, 2.0, 5.72], "O95": [0.08, 3.34, 5.4], "O96": [2.45, 9.33, 10.61], "O97": [4.36, 10.87, 9.03], "O98": [10.63, 6.73, 5.05], "O99": [-0.19, 9.58, 3.14], "O100": [7.88, 5.41, 1.32], "O101": [7.87, 7.52, 5.71], "O102": [6.14, 9.1, 4.48], "O103": [7.12, 10.16, 9.5], "O104": [0.17, 9.12, 6.52], "O105": [5.48, 5.87, 10.8], "O106": [0.64, 1.18, 7.22], "O107": [3.06, 6.14, 1.46], "Co108": [1.4, 2.48, 8.1]}}, "gap_in_hse06_ev": 5.16, "gap_in_r2scan_ev": 3.88, "levels": [{"charges": "+1/0", "above_valence_edge_in_hse06_ev": 0.42, "below_conduction_edge_in_hse06_ev": 4.73, "above_valence_edge_in_r2scan_ev": 0.27}, {"charges": "0/−1", "above_valence_edge_in_hse06_ev": 2.6, "below_conduction_edge_in_hse06_ev": 2.56, "above_valence_edge_in_r2scan_ev": 2.27}, {"charges": "−1/−2", "above_valence_edge_in_hse06_ev": 5.14, "below_conduction_edge_in_hse06_ev": 0.02, "above_valence_edge_in_r2scan_ev": 4.41}], "vertical_levels": [{"from_charge": "+1", "to_charge": "0", "above_valence_edge_in_hse06_ev": 1.57, "below_conduction_edge_in_hse06_ev": 3.59}, {"from_charge": "0", "to_charge": "−1", "above_valence_edge_in_hse06_ev": 3.58, "below_conduction_edge_in_hse06_ev": 1.58}, {"from_charge": "−1", "to_charge": "0", "above_valence_edge_in_hse06_ev": 1.63, "below_conduction_edge_in_hse06_ev": 3.53}, {"from_charge": "−1", "to_charge": "−2", "above_valence_edge_in_hse06_ev": 6.24, "below_conduction_edge_in_hse06_ev": -1.08, "notes_on_hse06": ["Here it lies within the conduction band."]}, {"from_charge": "−2", "to_charge": "−1", "above_valence_edge_in_hse06_ev": 4.01, "below_conduction_edge_in_hse06_ev": 1.15}], "u_by_charge_in_hse06_ev": {"0": 2.17, "−1": 2.54}, "states_in_hse06": [{"charge": "+1", "unpaired_electrons": 4, "carriers": "on or beside the defect", "lowest_of_the_charges_tried_at_fermi_levels": "below 0.42 eV", "formation_energy_in_r2scan_ev": 3.1, "correction_included_in_hse06_ev": 0.3, "bonds_of_the_added_Co": "O at 1.70, O at 1.70, O at 1.71, O at 1.71 Å", "atoms_with_most_spin": [{"atom": "Co108", "spin": 2.67}, {"atom": "O106", "spin": 0.38, "from_the_added_atom_angstrom": 1.7, "bonds": "Co at 1.71, Ge at 1.80 Å"}, {"atom": "O41", "spin": 0.38, "from_the_added_atom_angstrom": 1.7, "bonds": "Co at 1.70, Ge at 1.78 Å"}, {"atom": "O62", "spin": 0.29, "from_the_added_atom_angstrom": 1.7, "bonds": "Co at 1.70, Ge at 1.80 Å"}], "other_minima": [{"uncorrected_energy_over_this_in_hse06_ev": 0.06, "unpaired_electrons": 2}, {"uncorrected_energy_over_this_in_hse06_ev": 0.08, "unpaired_electrons": 0}], "unpaired_electrons_tried_in_either_method": [0, 2, 4], "starts": {"HSE06": 9, "r²SCAN": 20}, "largest_force_ev_per_angstrom": 0.024, "relaxed_positions_of_atoms_that_moved_over_0.15_angstrom": {"Ge5": [4.4, 2.34, 8.98], "Ge7": [1.49, 0.39, 5.7], "O41": [0.02, 3.08, 8.85], "O51": [2.15, 6.13, 6.51], "O62": [2.62, 2.19, 9.2], "O75": [5.59, 1.12, 1.6], "O79": [3.16, 0.99, 0.14], "O80": [10.85, 10.94, 7.21], "O106": [0.73, 1.26, 7.07]}}, {"charge": "0", "unpaired_electrons": 5, "carriers": "on or beside the defect", "lowest_of_the_charges_tried_at_fermi_levels": "above 0.42 eV and below 2.60 eV", "formation_energy_in_r2scan_ev": 3.36, "bonds_of_the_added_Co": "O at 1.75, O at 1.75, O at 1.76, O at 1.77 Å", "atoms_with_most_spin": [{"atom": "Co108", "spin": 3.34}, {"atom": "O38", "spin": 0.4, "from_the_added_atom_angstrom": 1.8, "bonds": "Ge at 1.75, Co at 1.77 Å"}, {"atom": "O106", "spin": 0.4, "from_the_added_atom_angstrom": 1.8, "bonds": "Ge at 1.75, Co at 1.76 Å"}, {"atom": "O62", "spin": 0.37, "from_the_added_atom_angstrom": 1.8, "bonds": "Ge at 1.74, Co at 1.75 Å"}], "other_minima": [{"uncorrected_energy_over_this_in_hse06_ev": 0.39, "unpaired_electrons": 3}, {"uncorrected_energy_over_this_in_hse06_ev": 0.64, "unpaired_electrons": 1}], "unpaired_electrons_tried_in_either_method": [1, 3, 5], "starts": {"HSE06": 3, "r²SCAN": 16}, "largest_force_ev_per_angstrom": 0.019}, {"charge": "−1", "unpaired_electrons": 4, "carriers": "on or beside the defect", "lowest_of_the_charges_tried_at_fermi_levels": "above 2.60 eV and below 5.14 eV", "formation_energy_in_r2scan_ev": 5.64, "correction_included_in_hse06_ev": 0.3, "bonds_of_the_added_Co": "O at 1.79, O at 1.82, O at 1.82, O at 1.87 Å", "atoms_with_most_spin": [{"atom": "Co108", "spin": 3.15}, {"atom": "O41", "spin": 0.2, "from_the_added_atom_angstrom": 1.8, "bonds": "Ge at 1.71, Co at 1.79 Å"}, {"atom": "O106", "spin": 0.2, "from_the_added_atom_angstrom": 1.8, "bonds": "Ge at 1.71, Co at 1.82 Å"}, {"atom": "O62", "spin": 0.19, "from_the_added_atom_angstrom": 1.8, "bonds": "Ge at 1.70, Co at 1.82 Å"}], "unpaired_electrons_tried_in_either_method": [0, 2, 4], "starts": {"HSE06": 1, "r²SCAN": 12}, "largest_force_ev_per_angstrom": 0.022, "relaxed_positions_of_atoms_that_moved_over_0.15_angstrom": {"Ge9": [1.9, 3.31, 5.51], "O41": [0.03, 3.56, 8.86], "Co108": [1.27, 2.47, 8.18]}}, {"charge": "−2", "unpaired_electrons": 3, "carriers": "on or beside the defect", "lowest_of_the_charges_tried_at_fermi_levels": "above 5.14 eV", "formation_energy_in_r2scan_ev": 10.04, "correction_included_in_hse06_ev": 1.19, "bonds_of_the_added_Co": "O at 1.89, O at 1.91, O at 1.92, O at 2.01 Å", "atoms_with_most_spin": [{"atom": "Co108", "spin": 2.7}], "unpaired_electrons_tried_in_either_method": [1, 3], "starts": {"HSE06": 1, "r²SCAN": 12}, "largest_force_ev_per_angstrom": 0.041, "relaxed_positions_of_atoms_that_moved_over_0.15_angstrom": {"Ge1": [4.84, 0.48, 0.01], "Ge5": [4.14, 2.1, 8.79], "Ge7": [1.29, 0.43, 5.94], "Ge9": [1.98, 3.32, 5.62], "Ge12": [0.19, 0.58, 3.09], "Ge28": [11.37, 3.11, 3.8], "O36": [11.76, 1.85, 2.67], "O38": [2.54, 3.57, 7.19], "O39": [2.82, 4.69, 10.83], "O41": [0.03, 3.77, 8.92], "O42": [-0.18, 9.71, 9.4], "O46": [3.57, 6.44, 8.75], "O49": [5.14, 1.19, 9.99], "O55": [-0.5, 5.03, 11.24], "O60": [4.88, 3.94, 1.64], "O62": [2.59, 1.5, 9.05], "O73": [4.76, 3.75, 9.01], "O75": [5.79, 1.0, 1.44], "O77": [9.7, 2.86, 4.26], "O78": [0.03, 12.03, 4.75], "O79": [3.43, 1.46, 0.27], "O86": [2.56, 4.51, 4.43], "O89": [4.04, 11.22, 11.76], "O90": [9.99, 2.38, 9.98], "O95": [0.22, 3.62, 5.5], "O106": [0.3, 1.17, 7.08], "Co108": [1.18, 2.47, 8.19]}}]}